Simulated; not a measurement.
{"formula": "Sc5Se8", "space_group": "C2/m", "property": "orbital make-up of the electronic states", "method": {"name": "r²SCAN+rVV10, with Löwdin's projections of the states", "program": "our DFT code", "known_error": "In our tests on 61 crystals, our DFT code and VASP agreed within 0.05 eV on a centre and 1 point on a share nine times in ten, but another choice of orbitals often changes a share by 10 to 60% of itself, and typically moves a centre by 0.1 eV, or by 0.3 for an early metal's d and 0.7 for a metal's p."}, "notes": ["Our DFT code projects the states on free atoms' orbitals, made orthogonal by Löwdin's method, and our own script averages over energy, so counts and shares are approximate.", "A shell's centre is the mean energy of the middle 80% of its filled states, over all its element's atoms, and its marks are the means around their 10% and 90% points. Its count includes its share of the bonds, so a formally empty shell has one too.", "Energies are from the Fermi level, and states are counted down to −17 eV. A shell may have gaps between its marks, so its centre is a mean and needn't be a level. Weight in a distant band can pull a mark far out, and the centre too.", "Densities of states are of both spins, and are converged to about 5%, except beside narrow peaks and in dips. Those at the Fermi level are averaged over about 0.1 eV, so beside a steep edge they take in its tail.", "The rest of the states lies in shells that aren't named, such as most elements' outer s, or in no orbital, as between the atoms. Most metals' empty p shells aren't projected on, so their neighbours' counts and shares take in part of that weight.", "The d shell of Sc is wide enough to take in part of the neighbours' states, so its weight in the filled states and at the Fermi level can be too high.", "These states are calculated without spin–orbit coupling, which would split Se 4p."], "values": {"filled_shells": {"Sc 3d": {"electrons_per_atom": 1.7, "centre_eV": null, "lower_mark_eV": null, "upper_mark_eV": -0.8}, "Se 4p": {"electrons_per_atom": 4.7, "centre_eV": -1.9, "lower_mark_eV": -3.4, "upper_mark_eV": -0.6}}, "states_at_the_fermi_level_per_eV_per_atom": 0.36, "mean_states_per_eV_per_atom_in_ranges_from_the_fermi_level": {"−1.5 to 0 eV": 0.97, "−0.3 to 0 eV": 0.47, "0 to 0.3 eV": 0.23, "0 to 1.5 eV": 0.052}, "shares_at_the_fermi_level_percent": {"Se 4p": 89, "Sc 3d": 9, "the rest": 2}, "states_at_the_fermi_level_per_eV_per_atom_of_its_element": {"Sc 3d": 0.087, "Se 4p": 0.52}}, "structure": {"cell": {"a": 12.549, "b": 7.672, "c": 9.024, "beta": 132.95}, "sites": [["Sc", "2a", 0, 0, 0], ["Sc", "4h", 0, 0.2607, 0.5], ["Sc", "4i", 0.2708, 0, 0.0075], ["Se", "4i", 0.0261, 0, 0.3217], ["Se", "4i", 0.4544, 0, 0.6628], ["Se", "8j", 0.2102, 0.2401, 0.1696]], "relaxed_in": "r²SCAN+rVV10", "starting_structure": "a calculated one from the Alexandria database"}, "ground_state": {"method": "r²SCAN+rVV10", "program": "our DFT code", "energy_above_hull_meV_per_atom": 78, "magnetic_order": "none"}, "notes_on_the_results": {"notes": ["Part of Sc 3d lies far down, among the s bands, which pull its lower mark down to −8.1 eV, and can pull its centre too, which comes out at −2.11 eV, so neither is given as a value.", "Within 1.5 eV of the Fermi level the density of states, per eV and atom and averaged over about 0.1 eV, is highest (1.68) at −1.30 eV. It stays above half of that from −2.28 to −0.63 eV, which reaches beyond those 1.5 eV. Unaveraged, it is under 0.002, as in a gap or a very light band, from about +0.43 to +1.53 eV."]}, "run_times": {"this_property": ["Our DFT code, r²SCAN+rVV10 single point with density of states (13 atoms, 6×6×6 k-mesh, 11×11×11 k-mesh for the density of states): 89 s on 16 vCPUs (AMD EPYC)."]}}